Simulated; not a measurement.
{"formula": "Tm2Sn2O7", "space_group": "Fd-3m", "property": "elastic stiffness", "method": {"name": "r²SCAN, from the stresses under strains of about 1% with the atoms relaxed, at 0 K", "program": "our DFT code", "known_error": "In our tests of r²SCAN on semiconductors and insulators without moments, the bulk modulus was typically 6% from the measured one (167 crystals), and the shear modulus 4%, mostly too high (57)."}, "notes": ["The constants are the independent ones, in Voigt's notation.", "The first three moduli are a polycrystal's, as Hill's means of Reuss's and Voigt's bounds, and they give the sound speeds and the Debye temperature. The hydrostatic bulk modulus is a single crystal's, in the limit of zero pressure. The minimum conductivity is Cahill's estimate of what vibrations alone would carry in the same solid fully disordered, at high temperature, and isn't the crystal's.", "An elastically stable crystal can still have unstable vibrations.", "With 4f held in the core, any softening from those electrons' order or their response to a strain is left out. In our tests on 19 such crystals of trivalent lanthanides, eight of them elements, the bulk modulus was typically 4% from the measured one.", "The values leave out spin–orbit coupling.", "The remaining notes are on the crystal's structure and ground state.", "Tm is calculated as trivalent, with its 4f electrons held in the core, so their moment and levels are left out. Its PAW file is pslibrary's, regenerated with an added f projector that was set by agreement with VASP.", "Tm's empty 4f level may really lie below the conduction band, and narrow the gap.", "The gap in r²SCAN is usually too narrow, unless a real 4f level lies inside it.", "The ground state's values with spin–orbit coupling are our DFT code's without it, plus the changes that VASP finds in r²SCAN, since our DFT code can't add it with our PAW files that hold 4f electrons in the core."], "values": {"bulk_modulus_GPa": 194, "shear_modulus_GPa": 107, "young_modulus_GPa": 271, "poisson_ratio": 0.27, "elastically_stable": true, "elastic_constants_GPa": {"C11": 356, "C12": 112, "C44": 97.9}, "density_g_per_cm3": 8.36, "hydrostatic_bulk_modulus_GPa": 194, "bulk_modulus_bounds_GPa": [194, 194], "shear_modulus_bounds_GPa": [106, 107], "universal_anisotropy_index": 0.06, "bulk_over_shear_modulus": 1.81, "young_moduli_along_x_y_z_GPa": [302, 302, 302], "linear_compressibilities_along_x_y_z_per_TPa": [1.72, 1.72, 1.72], "longitudinal_sound_speed_km_per_s": 6.34, "transverse_sound_speed_km_per_s": 3.57, "mean_sound_speed_km_per_s": 3.98, "debye_temperature_K": 511, "minimum_lattice_thermal_conductivity_W_per_m_K": 1.4}, "structure": {"origin_choice": 2, "cell": {"a": 10.298}, "sites": [["Tm", "16c", 0, 0, 0], ["Sn", "16d", 0.5, 0.5, 0.5], ["O", "8a", 0.125, 0.125, 0.125], ["O", "48f", 0.4096, 0.125, 0.125]], "relaxed_in": "r²SCAN", "starting_structure": "a calculated one from the Materials Project"}, "ground_state": {"method": "r²SCAN", "program": "our DFT code", "energy_above_hull_meV_per_atom": 0, "magnetic_order_without_4f_moments": "none"}, "run_times": {"this_property": ["Our DFT code, r²SCAN relaxation in a fixed cell for the elastic constants, 2 runs (22 atoms, 4×4×4 k-mesh, 3 steps): 14 s each on 16 vCPUs (AMD EPYC)."]}}